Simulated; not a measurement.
{"formula": "Eu2Ta2O7", "space_group": "Cmcm", "property": "optical response and colour of a metal", "method": {"name": "r²SCAN", "program": "dft", "known_error": "In our tests on 21 metals, its reflectance near 633 nm missed the measured one by 4 percentage points in the median, but by 19 to 28 in copper, TiN and AuAl₂, and in an earlier test by 38 in VN."}, "notes": ["The spectrum is that of independent particles, without local fields or spin–orbit coupling. The free electrons' damping isn't calculated, but taken as 0.1 eV. The transitions between bands are smeared by 0.1 eV, and their lifetimes, which would smooth peaks and dips, are left out.", "A reflectance is a flat surface's at normal incidence, and the colour is that of its mirror reflection in daylight. They and ε are means over polarisations. The film is free-standing and has that mean ε, and the sunlight is AM1.5G. The sphere is far smaller than the wavelength, and a value for a range is a mean over photon energy.", "These are the figures of the magnetic order that is given, and can change much with that order. The plasma energy and colour can be far off if the moments are false. r²SCAN misplaces the f levels of Eu, so the transitions from or to them are unreliable.", "The lowest plasmon is taken as the first energy at which ε₁ rises through zero with an ε₂ under 2, or under 5 if that zero is sharp. The strongest peak of energy loss can lie far higher. Over 8 eV ε₁ often grazes zero, so the plasmon can be many eV wide, and another zero could have counted. Its energy hasn't been tested against measurement.", "The remaining notes are on the crystal's structure and ground state.", "r²SCAN can make the volume of a compound of divalent Eu 5% too small.", "r²SCAN can choose the wrong magnetic order in a metal."], "caution": "The crystal's structure or ground state is in some doubt; see the notes after the results.", "structure": {"cell": {"a": 3.969, "b": 27.15, "c": 5.643}, "sites": [["Eu", "4c", 0, 0.2845, 0.25], ["Eu", "4c", 0, 0.5555, 0.25], ["Ta", "4c", 0, 0.1593, 0.25], ["Ta", "4c", 0, 0.9457, 0.25], ["O", "4a", 0, 0, 0], ["O", "4c", 0, 0.4516, 0.25], ["O", "4c", 0, 0.6517, 0.25], ["O", "8f", 0, 0.1001, 0.0124], ["O", "8f", 0, 0.2079, 0.0082]], "relaxed_in": "r²SCAN", "starting_structure": "a measured one from the Crystallography Open Database"}, "values": {"unscreened_plasma_energy_of_free_electrons_eV": 0.92, "least_unscreened_plasma_energy_over_polarisations_eV": 0.15, "polarisation_of_plasmon_and_onset": "along a", "lowest_plasmon_eV": 13.89, "interband_onset_eV": null, "reflectance_percent": {"450 nm": 12, "550 nm": 12, "633 nm": 12, "650 nm": 12}, "permittivity_at_633_nm": {"ε1": 3.6, "ε2": 1.4}, "interband_ε2": {"0.5 eV": 6.3, "0.75 eV": 8.3, "1 eV": 3.6, "1.25 eV": 2.8, "1.5 eV": 1.5, "2 eV": 1.3, "3 eV": 0.78, "5 eV": 3.0}, "colour_CIELAB": {"L*": 41, "a*": 0, "b*": 0, "C*": 0}, "sunlight_absorbed_by_an_opaque_piece_percent": 85, "daylight_through_a_10_nm_film_percent": 85, "width_of_hyperbolic_range_eV": 0.11, "absorption_of_a_small_sphere_in_water_um2_per_um3": {"400 to 700 nm": 4.7, "700 to 1350 nm": 7.2}, "mean_interband_ε2_from_800_to_2500_nm": 4.6}, "ground_state": {"method": "r²SCAN", "program": "dft", "energy_above_hull_meV_per_atom": 0, "magnetic_order": "ferromagnetic", "kind_of_order_is_decided_in_this_method": false}, "notes_on_the_results": {"notes": ["The free electrons' plasma energy is 0.92 eV (1.5 along a, 0.2 along b and 0.7 along c). The plasmon is given for light polarised along a, where the crystal conducts best. That polarisation's ε₁ first rises through zero at 0.56 eV, but with an ε₂ of 5.1 that is too damped to count as a plasmon. The lowest zero that is sharp, or has little loss, is the plasmon at 13.89 eV.", "Up to 8 eV, the mean ε₂ of the transitions between bands has local peaks of 8.8 at 0.7 eV and 5.9 at 6.5 eV. For light polarised along a, the ε₂ of the transitions between bands is already over 1 at 0.3 eV, the lowest energy that is looked at, so no onset is given. But it falls under 1 higher up. Counting only energies below 5 eV, it stays there longest from 2.47 eV, and that stretch ends at 4.34 eV. A clear window, in which it stays under 1 just above the plasmon, is looked for only where the plasmon lies under 5 eV.", "At 633 nm, depending on the polarisation, it reflects 10% along a, 13% along b and 12% along c, a contrast of 2 points by the unrounded values.", "Between 0.5 and 5 eV, a small sphere of it in water absorbs with its most prominent peak at 0.90 eV, where its cross-section for each volume is 10 μm² per μm³ and ε is 0.29 + 4.2i for the polarisation that absorbs most. By 5 eV that cross-section has risen further, to 14. The sphere's plasmon needs ε₁ near −3.5 and a small ε₂.", "From 0.3 eV, the lowest energy that is looked at, to 0.41 eV the crystal is hyperbolic: ε₁ is negative for one polarisation and positive for another, and in both larger in size than ε₂. The loss matters least at 0.30 eV, where ε is −19 + 11i along a, 11 + 2.2i along b and 6.6 + 5.1i along c. Its upper end is set by the negative ε₁, and just beyond it ε is −5.6 + 5.8i along a.", "The remaining notes are on the crystal's structure and ground state.", "The magnetic order is undecided, since the lowest states are too close to rank with confidence.", "r²SCAN puts europium's filled 4f states too high, which often closes a gap, and then makes its magnetic order unreliable. In that functional the crystal's electrons nearly fill whole bands, so the real one may well be a semiconductor.", "Spin–orbit coupling takes the ground state's density of states at the Fermi level from 0.44 to 0.73 per eV per atom. So large a change may come from a sharp peak, and is then unreliable."]}, "run_times": {"this_property": ["r²SCAN single point with independent-particle optics (22 atoms, 405 k-points, 162 empty bands, spin-polarised): 5.6 h on 16 vCPUs (AMD EPYC)."]}}